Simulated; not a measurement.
{"formula": "Ba2YCu2InO7", "space_group": "P4/mmm", "property": "phonon spectrum", "method": {"name": "harmonic phonons by finite displacements in r²SCAN", "program": "Our DFT code for the forces and phonopy 4.13 for the interpolation, with our own scripts for the force constants and sums", "known_error": "In our tests of r²SCAN, 11 of 136 crystals with a measured structure had an imaginary mode, and in 7 crystals whose lowest mode was at 20i to 73i cm⁻¹, VASP's lay within 9 cm⁻¹ of it."}, "notes": ["The force constants are from frozen waves at 6 distinct wavevectors, on a superlattice that is at least 7 Å across.", "The LO–TO splitting is from Born charges and ε∞ found by perturbation theory in our DFT code with PBEsol+U, on the crystal as relaxed in PBEsol+U, with a U of 7 eV on Cu, so the longitudinal modes and the highest frequency are less sure than the rest.", "The optical frequencies at Γ are without the shift of the longitudinal modes.", "The zone's boundary is listed only where a wave doubles the cell.", "The dispersion's lines are in the reciprocal axes of the conventional cell, and run from Γ up to the wave that doubles the primitive cell. A point with * is interpolated, which is least sure for the lowest branches, and can make a real mode imaginary. At ζ = 0 the longitudinal modes have their shift for that direction. On a superlattice under 10 Å across, a low mode with * can be off by half or more, as one was in our test of HfVGe.", "A negative frequency is an imaginary one.", "The remaining notes are on the crystal's structure and ground state.", "r²SCAN binds monovalent Cu in oxides too weakly against divalent Cu and the metal, by about 0.1 eV for each Cu atom in our test against measurement. So it makes Cu₂O unstable against CuO and Cu, though the real one is stable.", "r²SCAN can choose the wrong magnetic order, or give one to a crystal that really has none."], "caution": "Some of these results are doubtful; see the notes after them.", "structure": {"cell": {"a": 3.813, "c": 12.668}, "sites": [["Ba", "2g", 0, 0, 0.2931], ["Y", "1a", 0, 0, 0], ["Cu", "2h", 0.5, 0.5, 0.1255], ["In", "1d", 0.5, 0.5, 0.5], ["O", "1b", 0, 0, 0.5], ["O", "2h", 0.5, 0.5, 0.3414], ["O", "4i", 0, 0.5, 0.1133]], "relaxed_in": "r²SCAN", "starting_structure": "a calculated one from the Open Quantum Materials Database"}, "values": {"has_imaginary_modes": true, "most_imaginary_frequency_cm-1": -204, "most_imaginary_at": "Z", "highest_frequency_cm-1": 662, "optical_frequencies_at_gamma_cm-1": [-204, -204, 67, 67, 70, 70, 91, 113, 113, 130, 136, 136, 146, 163, 186, 186, 186, 201, 241, 241, 260, 260, 329, 331, 353, 353, 381, 381, 425, 434, 549, 601, 614, 614, 621, 621], "highest_longitudinal_frequency_at_gamma_cm-1": 659, "frequencies_at_zone_boundary_cm-1": {"Z": [-204, -204, 36, 36, 36, 36, 61, 61, 87, 87, 108, 108, 130, 137, 137, 145, 186, 186, 186, 188, 208, 241, 241, 260, 260, 331, 353, 353, 381, 381, 418, 434, 436, 549, 614, 614, 621, 621, 636], "A": [-201, -201, 100, 107, 107, 107, 125, 125, 132, 135, 158, 159, 163, 163, 166, 177, 177, 218, 218, 223, 258, 258, 298, 298, 303, 303, 312, 312, 333, 333, 365, 438, 460, 469, 498, 515, 565, 619, 632], "M": [-201, -201, 93, 107, 107, 115, 124, 124, 131, 135, 155, 162, 163, 163, 165, 177, 177, 218, 218, 223, 258, 258, 298, 298, 303, 303, 312, 312, 333, 333, 362, 440, 460, 469, 498, 514, 565, 620, 631], "X": [-128, -50, 66, 83, 83, 93, 95, 100, 111, 119, 137, 141, 154, 177, 188, 193, 196, 219, 223, 258, 266, 266, 277, 289, 290, 330, 331, 332, 365, 366, 380, 424, 455, 495, 547, 571, 571, 595, 606], "R": [-128, -50, 59, 83, 83, 91, 93, 107, 115, 123, 138, 141, 150, 177, 188, 190, 193, 223, 223, 258, 266, 268, 269, 289, 292, 330, 332, 346, 347, 366, 396, 411, 459, 495, 553, 558, 579, 595, 606]}, "dispersion_cm-1": {"(ζ, 0, 0)": {"ζ = 0": [-204, -156, 0, 0, 0, 67, 68, 70, 70, 91, 113, 125, 130, 136, 136, 146, 163, 186, 187, 200, 201, 241, 241, 260, 280, 329, 331, 353, 381, 381, 400, 425, 434, 549, 601, 614, 614, 621, 659], "ζ = 1/4*": [-177, -75, 46, 61, 76, 77, 78, 94, 111, 113, 125, 145, 162, 163, 165, 165, 175, 188, 207, 223, 238, 249, 256, 262, 292, 308, 334, 343, 372, 374, 392, 424, 432, 517, 568, 603, 605, 614, 629], "ζ = 1/2": [-128, -50, 66, 83, 83, 93, 95, 100, 111, 119, 137, 141, 154, 177, 188, 193, 196, 219, 223, 258, 266, 266, 277, 289, 290, 330, 331, 332, 365, 366, 380, 424, 455, 495, 547, 571, 571, 595, 606]}, "(ζ, ζ, 0)": {"ζ = 0": [-204, -156, 0, 0, 0, 67, 68, 70, 70, 91, 113, 125, 130, 136, 136, 146, 163, 186, 187, 200, 201, 241, 241, 260, 280, 329, 331, 353, 381, 381, 400, 425, 434, 549, 601, 614, 614, 621, 659], "ζ = 1/4*": [-188, -89, 70, 79, 84, 88, 104, 107, 123, 132, 139, 151, 158, 159, 175, 191, 198, 215, 241, 241, 243, 249, 267, 277, 294, 302, 304, 310, 331, 363, 386, 432, 464, 505, 544, 550, 566, 625, 648], "ζ = 1/2": [-201, -201, 93, 107, 107, 115, 124, 124, 131, 135, 155, 162, 163, 163, 165, 177, 177, 218, 218, 223, 258, 258, 298, 298, 303, 303, 312, 312, 333, 333, 362, 440, 460, 469, 498, 514, 565, 620, 631]}, "(0, 0, ζ)": {"ζ = 0": [-204, -204, 0, 0, 0, 67, 67, 70, 70, 91, 113, 113, 130, 136, 136, 146, 181, 186, 186, 187, 211, 241, 241, 260, 260, 331, 353, 353, 381, 381, 416, 434, 445, 549, 614, 614, 621, 621, 632], "ζ = 1/4*": [-204, -204, 18, 18, 32, 53, 53, 82, 82, 82, 111, 111, 130, 136, 136, 146, 184, 186, 186, 187, 210, 241, 241, 260, 260, 331, 353, 353, 381, 381, 417, 433, 442, 549, 614, 614, 621, 621, 634], "ζ = 5/12*": [-204, -204, 30, 30, 42, 42, 52, 69, 87, 87, 109, 109, 130, 137, 137, 145, 186, 186, 187, 188, 208, 241, 241, 260, 260, 331, 353, 353, 381, 381, 418, 433, 437, 549, 614, 614, 621, 621, 636], "ζ = 1/2": [-204, -204, 36, 36, 36, 36, 61, 61, 87, 87, 108, 108, 130, 137, 137, 145, 186, 186, 186, 188, 208, 241, 241, 260, 260, 331, 353, 353, 381, 381, 418, 434, 436, 549, 614, 614, 621, 621, 636]}}, "density_of_states": {"bin_width_cm-1": 40, "percent_of_modes": [1, 4, 13, 11, 10, 6, 11, 7, 7, 4, 4, 2, 4, 2, 4, 5, 1], "percent_imaginary": 5.1}, "mean_frequency_cm-1": null, "zero_point_energy_meV_per_atom": null, "vibrational_entropy_J_per_K_mol_atoms": null, "isochoric_heat_capacity_J_per_K_mol_atoms": null}, "ground_state": {"method": "r²SCAN", "program": "our DFT code", "energy_above_hull_meV_per_atom": 56, "magnetic_order": "antiferromagnetic"}, "notes_on_the_results": {"notes": ["There are imaginary modes at 6 of the 6 wavevectors that were calculated. The lowest calculated mode is 204i cm⁻¹ at Z. It has 73% of its kinetic energy on O and 26% on In, and moves the atoms mostly perpendicular to c. O moves furthest. So the crystal would distort at 0 K, unless zero-point motion prevents it. Heat can make such a structure stable, which harmonic phonons can't show.", "The sums over the modes don't count as values, since they need every mode to be real. With every imaginary mode, which is 5.1% of all, taken as a real one of the same size, the sums over the zone give a mean frequency of 271 cm⁻¹, a zero-point energy of 50.4 meV per atom, and at 298 K an entropy of 25.3 and a heat capacity of 21.1 J/(K·mol of atoms).", "The forces are those of its calculated antiferromagnetic order at 0 K.", "The remaining notes are on the crystal's structure and ground state.", "Without a U, the gap in r²SCAN of a compound with moments on an open d shell can be several times too narrow."]}, "run_times": {"this_property": ["Our DFT code, r²SCAN single point, 43 runs (spin-polarised): from 52 s (26 atoms, 144 k-points) to 6.4 min (52 atoms, 72 k-points) on 16 vCPUs (Intel Xeon), summing to 2.6 h.", "Our DFT code, PBEsol+U single point, 4 runs (26 atoms, spin-polarised): from 31 s (32 k-points) to 81 s (128 k-points) on 4 vCPUs (Intel Xeon), summing to 3.5 min.", "Our DFT code, PBEsol+U search for the lowest filling of the orbitals (26 atoms, 8 k-points, spin-polarised, light settings): 1.8 min on 4 vCPUs (Intel Xeon).", "Our DFT code, PBEsol+U relaxation (26 atoms, 64 k-points, spin-polarised, 7 steps): 31 s on 16 vCPUs (Intel Xeon).", "Our DFT code, PBEsol+U single point with band energies, 3 runs (26 atoms, 100 k-points, spin-polarised): from 22 s (bands at 22 k-points) to 55 s (bands at 60 k-points) on 16 vCPUs (Intel Xeon), summing to 1.8 min.", "Our DFT code, PBEsol+U DFPT permittivity and Born charges with their ground state (26 atoms, 64 k-points, further k-points of its own for the field's response, spin-polarised): 2.3 min on 16 vCPUs (Intel Xeon).", "phonopy, phonon spectrum and thermal properties from given force constants (13 atoms): 4 s on 4 vCPUs (AMD EPYC).", "phonopy, phonon density of states from given force constants (13 atoms): 2 s on 4 vCPUs (AMD EPYC).", "phonopy, phonon dispersion from given force constants (13 atoms): 2 s on 4 vCPUs (AMD EPYC).", "Together these used 44 vCPU-hours."]}}